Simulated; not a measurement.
{"formula": "Ag2HgSiTeS3", "space_group": "Cm", "property": "Seebeck coefficient against doping and temperature", "of": {"carriers": "electrons"}, "method": {"name": "Boltzmann equation at a constant relaxation time, on r²SCAN's bands with spin–orbit coupling and without rVV10", "program": "The DFT code and BoltzTraP2 26.3.1", "known_error": "In our tests on 18 doped crystals with gaps under 1 eV in r²SCAN, it missed 76 measured coefficients by 24 μV/K in the median, and nine in ten by under 100."}, "notes": ["BoltzTraP2 interpolated the bands from 350 k-points that symmetry leaves distinct, and misses further points near the edges by about 1 meV.", "The undoped values hang on the gap, and the coefficient above all on the assumption that electrons and holes have the same relaxation time. At 300 K they hold only for a perfect crystal, since a real one's defects can outnumber so few carriers. At 300 K the coefficient can be tens of μV/K off, since the sums count no state over 18 kT from the Fermi level.", "Each mass is that of one parabolic band with as many electrons and the same conductivity or Seebeck coefficient. Those are of the electrons alone, and count the undoped crystal's own among them.", "The values without an axis are for grains of all orientations side by side. In so low a symmetry the axes are the conductivity's principal ones, which are found anew at each doping and temperature.", "While one sign of carrier conducts, the coefficient depends on how the relaxation time changes with energy, and not on its length. The second set of values has scattering in proportion to the density of states, which in doped crystals missed measurements by more, nearly always falling short, and sometimes had the wrong sign.", "Doping only moves the Fermi level in the static crystal's bands, which is crude at 10²¹ per cm³. Phonon drag and polarons are left out, and whether the crystal can be so doped or so heated isn't calculated.", "The remaining notes are on the crystal's structure and ground state.", "r²SCAN+rVV10 puts Cu's and Ag's filled d levels too high, so such a compound's gap is typically 0.6 to 1.1 eV too narrow, and can close."], "caution": "Some of these results are doubtful; see the notes after them.", "structure": {"cell": {"a": 8.231, "b": 7.89, "c": 7.065, "beta": 124.13}, "sites": [["Ag", "4b", 0, 0.2003, 0], ["Hg", "2a", 0.4474, 0, 0.4881], ["Si", "2a", 0.9356, 0, 0.4558], ["Te", "2a", 0.3026, 0, 0.7521], ["S", "2a", 0.8252, 0, 0.6646], ["S", "4b", 0.3562, 0.2822, 0.2413]], "relaxed_in": "r²SCAN+rVV10", "starting_structure": "a calculated one from the Open Quantum Materials Database"}, "values": {"net_doping_per_cm3": [1e+18, 1e+19, 1e+20, 1e+21], "seebeck_coefficient_microvolt_per_K": {"300 K": [-292, -120, -44, null], "600 K": [-379, -203, -94, null], "900 K": [-246, -265, -144, null]}, "seebeck_coefficient_with_scattering_by_density_of_states_microvolt_per_K": {"300 K": [-242, -78, 10, null], "600 K": [-323, -140, -7, null], "900 K": [-295, -184, -32, null]}, "seebeck_coefficient_by_axis_microvolt_per_K": {"best conducting": {"300 K": [-294, -122, -45, null], "600 K": [-387, -206, -98, null], "900 K": [-153, -276, -151, null]}, "second": {"300 K": [-295, -122, -50, null], "600 K": [-376, -208, -105, null], "900 K": [-342, -268, -156, null]}, "third": {"300 K": [-287, -115, -33, null], "600 K": [-370, -191, -71, null], "900 K": [-261, -243, -108, null]}}, "conductivity_over_relaxation_time_1e18_per_ohm_m_s": {"300 K": [0.12, 1.2, 8.9, null], "600 K": [0.12, 1.1, 8.6, null], "900 K": [0.29, 1.0, 8.2, null]}, "conductivity_over_relaxation_time_by_axis_1e18_per_ohm_m_s": {"best conducting": {"300 K": [0.14, 1.3, 11, null], "600 K": [0.13, 1.3, 10, null], "900 K": [0.35, 1.2, 9.8, null]}, "second": {"300 K": [0.13, 1.2, 10, null], "600 K": [0.12, 1.2, 9.9, null], "900 K": [0.3, 1.1, 9.5, null]}, "third": {"300 K": [0.11, 1.0, 6.2, null], "600 K": [0.097, 0.89, 5.8, null], "900 K": [0.21, 0.77, 5.1, null]}}, "undoped_seebeck_coefficient_microvolt_per_K": {"300 K": -521, "600 K": -262, "900 K": -190}, "undoped_seebeck_coefficient_with_scattering_by_density_of_states_microvolt_per_K": {"300 K": -928, "600 K": -469, "900 K": -312}, "undoped_seebeck_coefficient_by_axis_microvolt_per_K": {"best conducting": {"300 K": -230, "600 K": -90, "900 K": -63}, "second": {"300 K": -821, "600 K": -440, "900 K": -330}, "third": {"300 K": -602, "600 K": -317, "900 K": -222}}, "undoped_conductivity_over_relaxation_time_1e18_per_ohm_m_s": {"300 K": 3.7e-05, "600 K": 0.023, "900 K": 0.24}, "undoped_conductivity_over_relaxation_time_by_axis_1e18_per_ohm_m_s": {"best conducting": {"300 K": 4.4e-05, "600 K": 0.028, "900 K": 0.31}, "second": {"300 K": 3.5e-05, "600 K": 0.022, "900 K": 0.24}, "third": {"300 K": 3.1e-05, "600 K": 0.018, "900 K": 0.18}}, "undoped_carriers_of_each_sign_per_cm3": {"300 K": 230000000000000.0, "600 K": 1.6e+17, "900 K": 1.9e+18}, "fermi_level_above_the_conduction_band_bottom_eV": {"300 K": [-0.02, 0.07, 0.3, null], "600 K": [-0.1, 0.04, 0.27, null], "900 K": [-0.14, -0.02, 0.24, null]}, "conductivity_mass_in_electron_masses": {"300 K": [0.23, 0.24, 0.32, null], "600 K": [0.25, 0.26, 0.33, null], "900 K": [0.28, 0.28, 0.35, null]}, "seebeck_mass_in_electron_masses": {"300 K": [0.21, 0.21, 0.32, null], "600 K": [0.22, 0.23, 0.36, null], "900 K": [0.27, 0.28, 0.41, null]}, "highest_power_factor_over_relaxation_time_1e10_W_per_m_K2_s": {"300 K": 4.7, "600 K": 15, "900 K": 28}, "doping_at_that_power_factor_per_cm3": {"300 K": 4e+20, "600 K": 5e+20, "900 K": 5e+20}, "seebeck_coefficient_at_that_power_factor_microvolt_per_K": {"300 K": -41, "600 K": -70, "900 K": -94}, "with_a_coefficient_of_at_least_100_microvolt_per_K": {"highest_power_factor_over_relaxation_time_1e10_W_per_m_K2_s": {"300 K": 1.7, "600 K": 6.6, "900 K": 28}, "doping_at_that_power_factor_per_cm3": {"300 K": 9e+18, "600 K": 7e+19, "900 K": 4e+20}, "seebeck_coefficient_at_that_power_factor_microvolt_per_K": {"300 K": -130, "600 K": -101, "900 K": -100}}, "gap_of_these_bands_eV": 0.55}, "ground_state": {"method": "r²SCAN+rVV10", "program": "dft", "energy_above_hull_meV_per_atom": 68, "magnetic_order": "none"}, "notes_on_the_results": {"notes": ["The undoped crystal's own electrons and holes change the coefficient by 10 μV/K or more up to 10¹⁸ per cm³ at 600 K and up to 10¹⁹ at 900 K, and the second set's often at heavier doping and lower temperature too. Those values hang on the gap, and on giving electrons and holes the same relaxation time. r²SCAN usually makes a gap too narrow. HSE06 gives these bands a gap of 1.09 eV.", "The bands have a gap of 0.55 eV, against a gap of 0.55 eV without spin–orbit coupling.", "Within 0.3 eV of their bottom, the conduction bands have minima at Γ (one valley).", "A null Seebeck coefficient at one doping is where the Fermi level would lie over 0.5 eV beyond the gap, which wasn't calculated.", "The highest power factor is sought among the dopings of 10¹⁷ to 10²¹ per cm³ that give the coefficient the carriers' own sign, and leave the Fermi level within 0.5 eV of the gap. At 300, 600 and 900 K it is still rising at one of those limits. At 300, 600 and 900 K its coefficient is under 100 μV/K in size, so the carriers' own conduction of heat would leave a poor thermoelectric."]}, "run_times": {"this_property": ["r²SCAN single point, 2 runs (8 atoms): 9 s (60 k-points) and 17 s (200 k-points) on 4 vCPUs (AMD EPYC).", "r²SCAN single point with band energies (8 atoms, 128 k-points, bands at 173 k-points): 13 s on 16 vCPUs (AMD EPYC).", "r²SCAN single point with band energies (8 atoms, 128 k-points, bands at 21 k-points): 12 s on 4 vCPUs (AMD EPYC).", "r²SCAN+SOC single point with band energies, 4 runs (8 atoms, 100 k-points): from 23 s (bands at 63 k-points) to 38 s (bands at 162 k-points) on 16 vCPUs (AMD EPYC), summing to 2.0 min.", "BoltzTraP2, band interpolation and Boltzmann transport (8 atoms, 8 bands, 350 irreducible k-points): 17 s on 4 vCPUs (AMD EPYC).", "BoltzTraP2, band interpolation and search for valleys (8 atoms, 8 bands, 350 irreducible k-points): 11 s on 4 vCPUs (AMD EPYC).", "Together these used 40 vCPU-minutes."]}}